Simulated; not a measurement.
{"formula": "Ba5Bi2Sb", "space_group": "Pbam", "property": "Bader charges", "method": {"name": "r²SCAN+rVV10, with Bader's analysis of the density", "program": "our DFT code", "known_error": "In our tests on over 100 crystals, our DFT code's and VASP's mean charges of an element differed by 0.01 e in the median, and by about 0.3 e at most, in perchlorates, where our DFT code's match a calculation with all the electrons."}, "notes": ["Sites are numbered by element in the order of the structure's list, and are given only where an element's atoms differ by 0.05 e or more.", "A Bader charge is not an oxidation state: in a salt it's usually smaller, and in an alloy it also counts how the atoms share the space.", "Our own script averages the atoms' charges, and gives any maximum of the density on a bond between two like atoms of a non-metal or metalloid to those atoms.", "Electrons between the atoms, as in an electride, count as an atom's unless the density has a maximum there.", "The values leave out spin–orbit coupling."], "caution": "The crystal's structure or ground state is in some doubt; see the notes after the results.", "values": {"mean_charges_e": {"Ba": 1.14, "Bi": -1.88, "Sb": -1.91}, "charges_of_unlike_sites_e": {"Ba1": 0.91, "Ba2": 1.22, "Ba3": 1.17}, "mean_basin_volumes_Å3": {"Ba": 33.9, "Bi": 61.4, "Sb": 59.2}}, "structure": {"cell": {"a": 9.318, "b": 14.263, "c": 5.289}, "sites": [["Ba", "2a", 0, 0, 0], ["Ba", "4g", 0.1569, 0.2868, 0], ["Ba", "4h", 0.1981, 0.5804, 0.5], ["Bi", "4h", 0.0726, 0.8299, 0.5], ["Sb", "2c", 0, 0.5, 0]], "relaxed_in": "r²SCAN+rVV10", "starting_structure": "a calculated one from the Alexandria database"}, "ground_state": {"method": "r²SCAN+rVV10", "program": "our DFT code", "energy_above_hull_meV_per_atom": 31, "magnetic_order": "ferromagnetic", "kind_of_order_is_decided_in_this_method": false}, "notes_on_the_results": {"notes": ["The remaining notes are on the crystal's structure and ground state.", "Another structure of this formula, one built by analogy with a form of Ba₅Bi₂As, in space group Pnma, lies 24 meV per atom below the crystal.", "The magnetic order is undecided, since a rougher run with opposed spins, which are slight within the atomic spheres, ended near or below parallel spins and wasn't followed up. DFT often gives a metal weak moments that the real one lacks, so this one's may not be real."]}, "run_times": {"this_property": ["Our DFT code, r²SCAN+rVV10 single point with Bader charges (16 atoms, 144 k-points, spin-polarised): 1.8 min on 16 vCPUs (AMD EPYC)."]}}